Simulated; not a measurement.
{"formula": "RbAg3Te2", "space_group": "C2/m", "property": "effective masses", "method": {"name": "r²SCAN+rVV10 without spin–orbit coupling or phonons, as the bare bands' conductivity masses, averaged over each edge's carriers at 300 K", "program": "The DFT code and BoltzTraP2 26.3.1", "known_error": "In our tests against HSE06 with spin–orbit coupling, r²SCAN's mean masses were 8% off for the electrons of 12 semiconductors and 13% off for the holes of nine, which were mostly too light."}, "notes": ["A carrier's mass is the harmonic mean over directions.", "The distance to the next band is the least at one k-point, among the states within 0.1 eV of the edge.", "Spin–orbit coupling on its heavy atoms can change the masses markedly.", "Coordinates of k are in the reciprocal axes of the conventional cell.", "The remaining notes are on the crystal's structure and ground state.", "r²SCAN+rVV10 puts Cu's and Ag's filled d levels too high, so such a compound's gap is typically 0.6 to 1.1 eV too narrow, and can close."], "values": {"electron_mass_mₑ": 0.18, "electron_masses_by_direction_mₑ": {"normal to the ab plane": 0.13, "along a": 0.22, "along b": 0.24}, "electron_density_of_states_mass_mₑ": 0.17, "effective_density_of_conduction_states_at_300_K_per_cm3": 1.8e+18, "conduction_bottom_at": "Γ", "distance_to_the_next_conduction_band_eV": 0.71, "hole_mass_mₑ": 0.51, "hole_masses_by_direction_mₑ": {"along b": 0.19, "along c": 2.9, "normal to the bc plane": 3.6}, "hole_density_of_states_mass_mₑ": 1.7, "effective_density_of_valence_states_at_300_K_per_cm3": 5.3e+19, "valence_top_at": "near k = (0.38, 0, −0.29)", "distance_to_the_next_valence_band_eV": 0.12}, "structure": {"cell": {"a": 17.41, "b": 4.559, "c": 9.2, "beta": 112.73}, "sites": [["Rb", "4i", 0.1348, 0, 0.0473], ["Ag", "4i", 0.0613, 0, 0.4134], ["Ag", "4i", 0.3078, 0, 0.5408], ["Ag", "4i", 0.4144, 0, 0.3751], ["Te", "4i", 0.2019, 0, 0.7035], ["Te", "4i", 0.4781, 0, 0.7779]], "relaxed_in": "r²SCAN+rVV10", "starting_structure": "a measured one from the Crystallography Open Database"}, "ground_state": {"method": "r²SCAN+rVV10", "program": "dft", "energy_above_hull_meV_per_atom": 0, "magnetic_order": "none"}, "run_times": {"this_property": ["r²SCAN+rVV10 single point with band energies, 6 runs (12 atoms, 80 k-points): from 13 s (bands at 255 k-points) to 27 s (bands at 320 k-points) on 16 vCPUs, summing to 1.7 min.", "r²SCAN+rVV10 single point with band energies (12 atoms, 80 k-points, bands at 1 k-point): 22 s on 4 vCPUs (AMD EPYC).", "BoltzTraP2, band interpolation and Boltzmann transport (12 atoms, 4 bands, 505 irreducible k-points): 32 s on 4 vCPUs (AMD EPYC).", "Together these used 31 vCPU-minutes."]}}